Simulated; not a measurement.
{"formula": "HfTaNi6", "space_group": "P-6m2", "property": "optical response and colour of a metal", "method": {"name": "r²SCAN", "program": "dft", "known_error": "In our tests on 21 metals, its reflectance near 633 nm missed the measured one by 4 percentage points in the median, but by 19 to 28 in copper, TiN and AuAl₂, and in an earlier test by 38 in VN."}, "notes": ["The spectrum is that of independent particles, without local fields or spin–orbit coupling. The free electrons' damping isn't calculated, but taken as 0.1 eV. The transitions between bands are smeared by 0.1 eV, and their lifetimes, which would smooth peaks and dips, are left out.", "A reflectance is a flat surface's at normal incidence, and the colour is that of its mirror reflection in daylight. They and ε are means over polarisations. The film is free-standing and has that mean ε, and the sunlight is AM1.5G. The sphere is far smaller than the wavelength, and a value for a range is a mean over photon energy. The dip is the lowest clear local minimum from 390 to 750 nm, and its place is only rough.", "The lowest plasmon is taken as the first energy at which ε₁ rises through zero with an ε₂ under 2, or under 5 if that zero is sharp. The strongest peak of energy loss can lie far higher. Over 8 eV ε₁ often grazes zero, so the plasmon can be many eV wide, and another zero could have counted. Its energy hasn't been tested against measurement."], "values": {"unscreened_plasma_energy_of_free_electrons_eV": 3.11, "least_unscreened_plasma_energy_over_polarisations_eV": 2.57, "polarisation_of_plasmon_and_onset": "along c", "lowest_plasmon_eV": 10.71, "interband_onset_eV": null, "reflectance_percent": {"450 nm": 63, "550 nm": 58, "633 nm": 57, "650 nm": 58}, "permittivity_at_633_nm": {"ε1": 9.3, "ε2": 32}, "dip_in_reflectance": {"wavelength_nm": 600, "reflectance_percent": 56}, "interband_ε2": {"0.5 eV": 17, "0.75 eV": 24, "1 eV": 20, "1.25 eV": 38, "1.5 eV": 42, "2 eV": 32, "3 eV": 20, "5 eV": 11}, "colour_CIELAB": {"L*": 81, "a*": -1, "b*": -4, "C*": 4}, "sunlight_absorbed_by_an_opaque_piece_percent": 41, "daylight_through_a_10_nm_film_percent": 12, "width_of_hyperbolic_range_eV": 0.11, "absorption_of_a_small_sphere_in_water_um2_per_um3": {"400 to 700 nm": 9.1, "700 to 1350 nm": 2.5}, "mean_interband_ε2_from_800_to_2500_nm": 29}, "structure": {"cell": {"a": 5.156, "c": 4.26}, "sites": [["Hf", "1a", 0, 0, 0], ["Ta", "1d", "1/3", "2/3", 0.5], ["Ni", "3j", 0.5047, 0.4953, 0], ["Ni", "3k", 0.8246, 0.1754, 0.5]], "relaxed_in": "r²SCAN", "starting_structure": "a calculated one, made by putting other elements into a structure from the Materials Project or the Crystallography Open Database and relaxing it with the learned potential PET-OMat"}, "ground_state": {"method": "r²SCAN", "program": "dft", "energy_above_hull_meV_per_atom": 14, "magnetic_order": "none"}, "notes_on_the_results": {"notes": ["The free electrons' plasma energy is 3.11 eV (2.6 across c and 4.0 along c). The plasmon is given for light polarised along c, where the crystal conducts best. That polarisation's ε₁ first rises through zero at 0.73 eV, but with an ε₂ of 14 that is too damped to count as a plasmon. The lowest zero that is sharp, or has little loss, is the plasmon at 10.71 eV.", "Up to 8 eV, the mean ε₂ of the transitions between bands has local peaks of 43 at 1.4 eV and 39 at 2.4 eV. For light polarised along c, the ε₂ of the transitions between bands is already over 1 at 0.3 eV, the lowest energy that is looked at, so no onset is given. A clear window, in which it stays under 1 just above the plasmon, is looked for only where the plasmon lies under 5 eV.", "At 633 nm, depending on the polarisation, it reflects 60% across c and 51% along c, a contrast of 9 points.", "The absorption of a small sphere of it in water has no strong, clear peak between 0.5 and 5 eV, but rises to 49 μm² per μm³ by 5 eV. The sphere's plasmon needs ε₁ near −3.5 and a small ε₂.", "From 0.47 eV to 0.58 eV the crystal is hyperbolic: ε₁ is negative for one polarisation and positive for another, and in both larger in size than ε₂. The loss matters least at 0.54 eV, where ε is 31 + 25i across c and −29 + 23i along c. Its lower end is set by the positive ε₁, and just beyond it ε is 22 + 23i across c. Its upper end is set by the negative ε₁, and just beyond it ε is −19 + 20i along c."]}, "run_times": {"this_property": ["r²SCAN single point with independent-particle optics (8 atoms, 810 k-points, 147 bands, k·p interpolation between the k-points): 98 s on 4 vCPUs (AMD EPYC)."]}}